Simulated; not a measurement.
{"step": "CH3Cl* → CH3* + Cl*", "face": "ε-TaN(10-11)", "about": "Part of a network of reactions for the thermal atomic layer deposition of TaN on itself. The slab was cut from the crystal at rev-vdW-DF2's lattice (a = 5.210, c = 2.913 Å), and is 9.2 Å thick, with its lowest 58% of atoms held and N outermost. In rev-vdW-DF2 it had the lowest surface energy of 12 endings with the film's own formula, of 4 low-index faces that aren't polar, each in its smallest cell. In rev-vdW-DF2's tests of this slab with Cl, CO and an adatom, a finer k-mesh than the energies' moved an energy of adsorption by up to 0.02 eV (0.7%), a wider cell (where the site was the same) by 0.006 eV (0.3%), and more held layers by 0.03 eV (1.1%), where the percentages are of those energies' mean size. Vibrations are taken on a rigid slab, so by the reduced mass the stretch of a bond to one of its N, other than H's, can be a quarter or more too low. The film is taken to be this form of the crystal, though it may grow in another, or be amorphous.", "method": "Plane-wave PAW DFT in our DFT code. rev-vdW-DF2 made the structures and vibrations, from starts that learned potentials proposed, and r²SCAN+rVV10, optB88-vdW and RPBE are single points on those structures. optB88-vdW is close kin to rev-vdW-DF2, so their agreement shows little, and RPBE has no dispersion, so it binds large fragments too weakly. A star marks what is adsorbed. Each fragment is alone in its cell on a clean face, where a film that grows is crowded and rough. Energies are electronic, with no zero-point energy unless they say so. The slab is Ta48N48, with its lowest 56 atoms held, in a cell of 1.12 nm² by 25 Å, with a dipole correction. Its k-mesh is 2×2 shifted for structures and 3×3 shifted for energies, which are extrapolated from a Gaussian smearing of 0.2 eV. Each energy had a search for lower electronic states. rev-vdW-DF2's also tested for a magnet, and the other methods have spin only where it found one. Wavenumbers are with the slab held still, so by the reduced mass the stretch of a bond to one of its atoms is too low, by up to about half where that atom is much the lighter. Reactants and products are each at their lowest found, and apart, from runs that aren't among those timed here. Free molecules and solids were relaxed in rev-vdW-DF2 too, in cells and meshes of their own, and each method has one cutoff for them and the slab. Atoms count as bonded within 1.22 times the sum of their covalent radii plus 0.1 Å, and hollows of different stacking aren't told apart.", "search": "The learned potential PET-MAD began 18 scans and 40 guesses with the bonds half made, and refined the lowest, which it also tried at 24 other places. Another learned potential climbed from 32 copies of the lowest tops. DFT tried 3 of the lowest paths, and a lower one may exist. Moves between sites and conformers are taken to be faster than the step. One calculator jumped between all these structures, which is the likely cause of any warning on its trajectory's energy.", "known_errors": ["Against 15 barriers of small molecules on Ru, Rh, Ir and NiAl, derived from measurements (three are those of functionals that match molecular beams, one of them RPBE), the mean absolute error was 0.41 eV (46% of the mean size) in rev-vdW-DF2, 0.50 (55%) in r²SCAN+rVV10, 0.35 (39%) in optB88-vdW and 0.16 (18%) in RPBE. On average rev-vdW-DF2 put the 7 from the gas 0.56 eV (77%) too low, the 5 splittings on the surface 0.29 eV (31%) too low and the 3 recombinations 0.28 eV (22%) too high. In rev-vdW-DF2, 29 differences between them of over 0.2 eV (0.87 on average) were 58% off, and 86% had the right sign. So rev-vdW-DF2 missed our pass mark (0.2 eV and 25%, with differences under 50% off and 85% right in sign). RPBE met it. Trends between faces are barely tested. No measured case had a halogen, a precursor or a large ligand, or was on Mo or a silicide.", "A random 162 steps were searched again on PET-MAD alone, about three times as hard and from another seed. In rev-vdW-DF2 its top was over 0.1 eV lower (about 14% of a typical barrier) in 24, and that much higher in 11. Only 10 of the lower ones were converged saddles that lead to the products, and those were at most 0.5 eV lower.", "As a test of the program alone, VASP made r²SCAN+rVV10 single points on the same structures for 1099 steps of smaller fragments without spin. Its barriers differed from our DFT code's by a mean 0.004 eV (0.6% of their mean size), and by at most 0.03."], "outcome": "The top is a saddle that was converged on DFT's forces, with a negative curvature along its mode. DFT relaxations from its two sides gave the structures before and after it. Those could stop at 0.05 eV/Å, so either may be a shelf and no true minimum.", "top_above_the_reactants_eV": {"rev-vdW-DF2": 0.24, "r²SCAN+rVV10": 0.1, "optB88-vdW": 0.19, "RPBE": 0.19, "range": "0.14 eV, 78% of their mean size (0.14 eV without RPBE)"}, "top_above_the_free_molecule_eV": {"rev-vdW-DF2": -0.89, "r²SCAN+rVV10": -1.17, "optB88-vdW": -1.0, "RPBE": -0.28, "range": "0.89 eV, 107% of their mean size (0.28 eV without RPBE)", "signs": "agree"}, "reaction_energy_eV": {"rev-vdW-DF2": -2.5, "r²SCAN+rVV10": -2.76, "optB88-vdW": -2.58, "RPBE": -2.48, "range": "0.28 eV, 11% of their mean size (0.26 eV without RPBE)", "signs": "agree"}, "rates": {"about": "By transition-state theory, at kT/h over the highest in free energy of the top and the two sides, with no tunnelling, diffusion or count of equivalent paths. Where two fragments meet, a constant is per site, and is to be multiplied by both coverages. The adsorbate's atoms vibrate harmonically on a rigid slab, with imaginary modes and those under 50 cm⁻¹ raised to that, which understates the entropy of what is loosely bound.", "°C": [200, 300, 400], "forward": {"rev-vdW-DF2_zero_point_change_to_the_top_eV": -0.11, "rev-vdW-DF2_prefactor_over_the_top_at_300_°C_per_s": "2.7e+13", "log10_rate_constant_per_s": {"rev-vdW-DF2": [11.9, 12.3, 12.5], "r²SCAN+rVV10": [13.0, 13.1, 13.1], "optB88-vdW": [12.5, 12.7, 12.9], "RPBE": [12.5, 12.7, 12.9], "range": [1.1, 0.8, 0.6], "range_without_RPBE": [1.1, 0.8, 0.6]}}, "backward": {"rev-vdW-DF2_zero_point_change_to_the_top_eV": -0.02, "rev-vdW-DF2_prefactor_over_the_top_at_300_°C_per_s": "4.7e+13", "log10_rate_constant_per_s": {"rev-vdW-DF2": [-15.4, -10.2, -6.6], "r²SCAN+rVV10": [-17.0, -11.6, -7.9], "optB88-vdW": [-15.6, -10.4, -6.8], "RPBE": [-14.5, -9.5, -6.0], "range": [2.5, 2.1, 1.9], "range_without_RPBE": [1.6, 1.4, 1.3]}}, "from_the_gas": {"about": "Of an ideal gas that is trapped at every collision, and then either leaves or takes this step, on 15 sites a nm².", "collisions_per_site_and_s_at_10_Pa": [11000.0, 10000.0, 9500.0], "log10_chance_per_collision": {"rev-vdW-DF2": [0.0, 0.0, 0.0], "r²SCAN+rVV10": [0.0, 0.0, 0.0], "optB88-vdW": [0.0, 0.0, 0.0], "RPBE": [0.0, 0.0, -0.1], "range": [0.0, 0.0, 0.1], "range_without_RPBE": [0.0, 0.0, 0.0]}}}, "in_rev-vdW-DF2": {"apart": {"CH3Cl*": "Cl to 1 Ta", "CH3*": "C to 1 Ta", "Cl*": "Cl to 2 Ta"}, "along_the_path": {"before": {"eV_against_the_top_on_the_structures_mesh": -0.23, "parting_C1–Cl5_Å": 1.87, "bonded": "Cl to 1 Ta"}, "top": {"eV_against_the_top_on_the_structures_mesh": 0.0, "parting_C1–Cl5_Å": 2.44, "bonded": "Cl to 2 Ta"}, "after": {"eV_against_the_top_on_the_structures_mesh": -2.75, "parting_C1–Cl5_Å": 5.04, "bonded": "C to 2 Ta; H to 1 Ta; Cl to 2 Ta"}}, "at_the_top": {"bonds_to_the_slab_Å": {"Cl5–Ta(s)": [2.45, 2.91]}, "own_bonds_Å": {"C1–H2": 1.09, "C1–H3": 1.09, "C1–H4": 1.09}, "bader_charge_e": -0.48, "bader_charges_e": {"C1": -0.07, "H2": 0.04, "H3": 0.06, "H4": 0.04, "Cl5": -0.55}, "work_function_eV": {"clean": 4.28, "with_it": 4.15}, "d_band_centre_of_the_bonded_atoms_when_clean_eV": 0.88, "moment_of_the_cell_μB": 0.26, "largest_move_of_a_slab_atom_Å": 0.07, "wavenumbers_cm-1": "229i 36 57 88 101 126 254 504 527 802 1358 1364 3013 3185 3188", "structure_Å": "C1 0.00 0.00 2.81; H2 0.72 0.66 3.29; H3 -0.64 0.39 2.02; H4 -0.35 -0.87 3.36; Cl5 1.62 -1.11 1.35; Ta(s) 0.14 -2.33 -0.85; Ta(s) 2.38 0.27 -0.51"}}, "notes": ["No barrier was sought between the gas and its adsorbed state."], "run_times": ["a search for a fragment's poses with the learned potential PET-MAD (101 atoms): 189 s on 16 vCPUs (AMD EPYC).", "a search for a step's saddles with the learned potential PET-MAD (101 atoms): 1,517 s on 16 vCPUs (AMD EPYC).", "rev-vdW-DF2 search for a saddle and its ends in our DFT code, with the learned potential PET-MAD choosing the steps, 3 runs (101 atoms): 1,388 to 9,117 s each on 16 vCPUs (AMD EPYC).", "rev-vdW-DF2 relaxation of a slab in our DFT code (96 atoms): 72 s on 16 vCPUs (AMD EPYC).", "rev-vdW-DF2 single point on a slab in our DFT code, with a search for lower electronic states, 3 runs (96 to 101 atoms): 51 to 3,178 s each on 16 vCPUs (Intel Xeon).", "r²SCAN+rVV10 single point on a slab in our DFT code, with a search for lower electronic states (96 atoms): 514 s on 16 vCPUs (Intel Xeon).", "optB88-vdW single point on a slab in our DFT code, with a search for lower electronic states (96 atoms): 78 s on 16 vCPUs (AMD EPYC).", "RPBE single point on a slab in our DFT code, with a search for lower electronic states (96 atoms): 153 s on 16 vCPUs (Intel Xeon).", "searches for saddles and their ends with a learned potential, and not DFT (101 atoms): 37 s on one shared H100.", "r²SCAN+rVV10 single point on a slab in our DFT code, with a search for lower electronic states, 2 runs (101 atoms): 2,541 to 2,598 s each on 32 vCPUs (AMD EPYC, Intel Xeon).", "optB88-vdW single point on a slab in our DFT code, with a search for lower electronic states, 2 runs (101 atoms): 808 to 1,531 s each on 32 vCPUs (Intel Xeon).", "RPBE single point on a slab in our DFT code, with a search for lower electronic states, 2 runs (101 atoms): 723 to 772 s each on 32 vCPUs (Intel Xeon).", "rev-vdW-DF2 force constants of an adsorbate by finite differences in our DFT code, 2 runs (101 atoms): 740 to 1,440 s each on 16 vCPUs (AMD EPYC).", "rev-vdW-DF2 single point on a slab in our DFT code, with a search for lower electronic states (101 atoms): 1,157 s on 32 vCPUs (Intel Xeon)."]}